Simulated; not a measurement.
{"formula": "VSiF6", "space_group": "R-3", "property": "lattice thermal conductivity", "of": {"temperature_K": 300}, "method": {"name": "the phonons' Boltzmann equation with three-phonon, four-phonon and isotope scattering but none by spins, and wave-like tunnelling between branches, on forces from r²SCAN+U", "program": "The DFT code, phono3py 4.13 and FourPhonon 1.3, with our own scripts for the force constants", "known_error": "In our test of r²SCAN near 300 K on 44 crystals that are bonded in three dimensions, it lay typically 13% above single crystals' measured values and 50% above polycrystals', and one in ten was off by a factor of 2. None of those was a metal or a magnet, or held hydrogen."}, "notes": ["The crystal is taken as perfectly ordered, and any mixing of its elements on one kind of site, as in a solid solution, would usually lower the conductivity, and greatly if their masses differ widely.", "The conductivity is a mean over directions, for the perfect lattice as it is at 0 K, whether or not that survives to this temperature.", "The force constants were fitted to the forces in 170 randomly displaced supercells, with Born charges found by perturbation theory with PBEsol+U, on the crystal as relaxed in that, with a U of 2.4 eV on V.", "The forces are those of the ferromagnetic state that was calculated, at 0 K. Heat that the spins carry is left out, and so is their scattering of phonons. That scattering would lower the lattice's part, above all where the spins are disordered. In our test at 300 K, MnF₂, MnO and MnTe, and NiO and Fe₂O₃ with a U, came out at 0.7 to 1.4 times their measured conductivities, but Cr₂O₃ at 3.4 times.", "The strongest bonds set the cubic forces' share, which says little of a loosely held atom.", "The carriers' medians are weighted by the heat that each mode carries, and that of the free path needn't be the product of the other two. These medians follow whichever modes still carry the heat, so more scattering can raise them.", "Branches are counted from the lowest at each wavevector.", "The phonons' mesh has 1,089 wavevectors, and a listed mode's share of the heat is that of all its equivalent wavevectors together. The modes nearest Γ also stand for the longer waves that the mesh misses, so their shares, and those of the lowest frequencies, depend on the mesh. The four-phonon rates are sampled at random, so the lifetime and share of a mode that is scattered mostly that way can be far off.", "Tunnelling between branches is in the conductivity, and is left out of the shares of the heat and of the medians.", "The heat capacity and the diffusivity too are the vibrations' alone.", "Wavevectors q are in the reciprocal axes of the conventional cell.", "The remaining notes are on the crystal's structure and ground state.", "In our tests on five chlorides and bromides, the gap in r²SCAN with a U was up to 1.5 eV too narrow. We have tested no fluoride, whose gap may be several eV too narrow.", "r²SCAN+U can choose the wrong magnetic order, or give one to a crystal that really has none."], "caution": "The crystal's structure or ground state is in some doubt; see the notes after the results.", "values": {"conductivity_W_per_m_K": 8.8, "conductivity_by_axis_W_per_m_K": {"a": 7.9, "b": 7.9, "c": 10}, "isotopically_pure_conductivity_W_per_m_K": 8.8, "conductivity_in_100_nm_grains_W_per_m_K": 6.2, "conductivity_by_axis_within_one_100_nm_grain_W_per_m_K": {"a": 5.7, "b": 5.7, "c": 7.2}, "frequency_below_which_heat_is_carried_in_100_nm_grains_cm-1": {"50%": 79, "90%": 243}, "percent_of_heat_by_the_lowest_three_branches_in_100_nm_grains": 80, "lattice_thermal_diffusivity_mm2_per_s": 3.3, "isochoric_heat_capacity_MJ_per_m3_K": 2.68, "heat_carriers": {"median_free_path_nm": 36, "median_speed_km_per_s": 3.4, "median_lifetime_ps": 9.2, "percent_of_heat_capacity_that_carries_half_the_heat": 1.7}, "frequency_below_which_heat_is_carried_cm-1": {"50%": 69, "90%": 159}, "percent_of_heat_by_frequency_cm-1": {"0 to 50": 29, "50 to 100": 50, "100 to 150": 9, "150 to 200": 3, "200 to 250": 2, "250 to 300": 2, "over 300": 4}, "percent_of_heat_by_branch": {"1": 41, "2": 33, "3": 12, "4": 2, "5": 3, "6": 1, "7 to 24": 8}, "modes_that_carry_the_most_heat": [{"branch": 1, "at": "q = (1/11, 0, 0)", "equivalent_wavevectors": 6, "frequency_cm-1": 19, "speed_km_per_s": 4.3, "lifetime_ps": 60, "percent_of_heat": 5.3}, {"branch": 2, "at": "q = (1/11, 0, 0)", "equivalent_wavevectors": 6, "frequency_cm-1": 28, "speed_km_per_s": 5.5, "lifetime_ps": 27, "percent_of_heat": 3.9}, {"branch": 2, "at": "q = (0, 1/11, 1/3)", "equivalent_wavevectors": 6, "frequency_cm-1": 34, "speed_km_per_s": 4.7, "lifetime_ps": 27, "percent_of_heat": 3.0}, {"branch": 3, "at": "q = (1/11, 0, 0)", "equivalent_wavevectors": 6, "frequency_cm-1": 38, "speed_km_per_s": 6.2, "lifetime_ps": 12, "percent_of_heat": 2.2}, {"branch": 1, "at": "q = (0, 1/11, 1/3)", "equivalent_wavevectors": 6, "frequency_cm-1": 26, "speed_km_per_s": 3.0, "lifetime_ps": 41, "percent_of_heat": 1.8}, {"branch": 1, "at": "q = (1/11, 1/11, 0)", "equivalent_wavevectors": 6, "frequency_cm-1": 29, "speed_km_per_s": 3.2, "lifetime_ps": 38, "percent_of_heat": 1.5}, {"branch": 3, "at": "q = (0, 0, 1/3)", "equivalent_wavevectors": 2, "frequency_cm-1": 44, "speed_km_per_s": 5.0, "lifetime_ps": 24, "percent_of_heat": 1.3}, {"branch": 2, "at": "q = (1/11, 1/11, 1/3)", "equivalent_wavevectors": 6, "frequency_cm-1": 40, "speed_km_per_s": 4.1, "lifetime_ps": 20, "percent_of_heat": 1.3}], "heat_capacity_weighted_anharmonic_linewidth_percent_of_frequency": 1.5, "cubic_forces_at_classical_thermal_displacements_percent_of_harmonic": 14, "four_phonon_percent_of_heat_carrying_phonons_scattering": 18, "tunnelling_percent_of_conductivity": 3}, "structure": {"cell": {"a": 4.933, "c": 13.118}, "sites": [["V", "3a", 0, 0, 0], ["Si", "3b", 0, 0, 0.5], ["F", "18f", 0.027, 0.2925, 0.5744]], "relaxed_in": "r²SCAN+U (U = 1 eV on V)", "starting_structure": "a calculated one from the Alexandria database"}, "ground_state": {"method": "r²SCAN+U", "program": "dft", "energy_above_hull_meV_per_atom": 0, "magnetic_order": "ferromagnetic", "kind_of_order_is_decided_in_this_method": false}, "notes_on_the_results": {"notes": ["The conductivity would be 25% higher without four-phonon scattering, and 1% lower in the relaxation-time approximation.", "Our own correction for the longest sound waves, which phono3py's mesh samples poorly, gives 10% of the conductivity.", "The grains' walls are taken to scatter every phonon. The conductivity in grains includes 0.24 W/(m K) of tunnelling, which was calculated again with the walls' scattering added to the modes' widths. The values by axis within one grain include tunnelling.", "By the fitted force constants, the lowest optical mode at Γ is 133 cm⁻¹, with 100% of its kinetic energy on F; and the lowest mode of the waves that double the cell, at q = (0, 1/2, 1), is 93 cm⁻¹, moving the atoms mostly perpendicular to c, with 59% of its kinetic energy on F, 25% on V and 16% on Si. A mode can be low because its atoms are heavy, so these shares needn't show which atom is held most loosely.", "A separate calculation of its harmonic spectrum, by frozen waves, found no imaginary mode at its own wavevectors.", "The remaining notes are on the crystal's structure and ground state.", "The magnetic order is undecided, since the lowest states are too close to rank with confidence.", "The gap depends on the order: in r²SCAN+U and on the same k-points, another state, with opposed spins and no net moment, has a gap that is 0.12 eV wider."]}, "run_times": {"this_property": ["Drawing of randomly displaced supercells: 1 s on 4 vCPUs (AMD EPYC).", "r²SCAN+U single point, 126 runs (spin-polarised): from 7 s (32 atoms, 12 k-points) to 19 s (40 atoms, 16 k-points) on 16 vCPUs, summing to 23 min.", "r²SCAN+U single point, 48 runs (spin-polarised): from 13 s (24 atoms, 12 k-points) to 26 s (40 atoms, 6 k-points) on 4 vCPUs (AMD EPYC), summing to 12 min.", "PBEsol+U single point, 2 runs (8 atoms, spin-polarised): 5 s (100 k-points) and 10 s (432 k-points) on 4 vCPUs (AMD EPYC).", "PBEsol+U relaxation (8 atoms, 100 k-points, spin-polarised, 6 steps): 11 s on 4 vCPUs (AMD EPYC).", "PBEsol+U single point with band energies, 3 runs (8 atoms, 432 k-points, spin-polarised): from 12 s (bands at 30 k-points) to 21 s (bands at 146 k-points) on 4 vCPUs (AMD EPYC), summing to 48 s.", "PBEsol+U DFPT permittivity and Born charges with their ground state (8 atoms, 98 k-points, further k-points of its own for the field's response, spin-polarised): 12 s on 16 vCPUs (AMD EPYC).", "phono3py and FourPhonon, phonon Boltzmann transport with three-phonon scattering and randomly sampled four-phonon processes, after a fit of force constants to given forces (8 atoms, 1,089 three-phonon q-points): 3.3 min on 16 vCPUs (AMD EPYC).", "Together these used 7.9 vCPU-hours."]}}